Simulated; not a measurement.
{"film": "amorphous TeO₂", "guest": "Fe", "method": "Plane-wave PAW DFT in our DFT code, at Γ, in fixed periodic cells with one added atom of the guest. Many starts were proposed by a learned potential, and r²SCAN found every structure here, with a cutoff of 330 eV, coarse grids and a held total spin. Energies are single points at those structures, with a free spin and the program's search for lower electronic states, in r²SCAN, r²SCAN+rVV10 and PBEsol at 570 eV, and in HSE06 and DD-PBE0 at 510 eV. (The cutoffs are smooth, and the program's warnings quote their upper ends, 10% higher.) Another method may prefer another site, spin or path than r²SCAN's. DD-PBE0 is PBE0 with 1/ε∞ of exact exchange, here 0.22. A full shell with a wide gap was tested for a magnetic state only in r²SCAN. There is no spin–orbit coupling, and no thermal or zero-point term. A cell's highest filled and lowest empty Kohn–Sham levels are given where they lie at the guest, shifted for its images, which can put them outside the gap.", "cells": "The film is modelled by 6 periodic cells, with no surface, which were chosen from 8 for a low energy and a wide gap. First the learned potential PET-MAD-S 1.6 quenched them from the melt at a median rate of about 50 K/ps, with springs to keep hot anions from pairing. r²SCAN, in an earlier build of our DFT code, then aged each by keeping whichever of over 100 local disturbances lowered it, and r²SCAN+rVV10 relaxed it to zero stress. This record uses 2 of them.", "check_against_measurements": "We found no measured energy of solution or charge level to check these against. Ten ions' bonds in silica, two silicate glasses and As₂Se₃ were a mean of 3.7% from those in X-ray absorption, and mostly too long, which missed our mark of 3%. The measured ions have compensating charges nearby, which these lack, and six are in a glass of another composition.", "known_errors": "Cells scatter by a median 0.14 eV, and in 10 trials another seed's first search moved the stablest energy by a mean of 0.15 eV (each about 6% of a typical one), and at worst by 0.65 eV. In cells four times as large, 9 energies at charge +1 moved by a mean of 0.02 eV (about 1%), 16 at +2 by 0.10 eV (2%), and 10 at higher charges by 0.25 eV (5%), and at worst by 0.53 eV. About a tenth of charged sites have a potential that is centred away from the guest, and can be further off. VASP's r²SCAN, at the same structures, differed from 21 energies of solution by a mean of 0.04 eV (1.5%). A search twice as hard found a site over 0.1 eV lower for 16 of 81 charges, and ended that much higher for 3. Real films have rarer and deeper sites, and other defects, than a few small cells do, and their density may differ.", "film_alone": {"atoms_in_a_cell": {"O": 68, "Te": 34}, "density_g_per_cm3": 5.61, "r²SCAN_permittivity_at_Γ_as_a_median_of_three_cells": {"static": 24.56, "optical": 4.49}, "gap_at_Γ_eV": {"r²SCAN": 3.12, "r²SCAN+rVV10": 3.09, "PBEsol": 2.74, "HSE06": 3.91, "DD-PBE0": 4.42}}, "definitions": "An energy of solution is that of moving one atom from its own crystal (ferromagnetic bcc Fe, relaxed in each semilocal method on a dense mesh), or from the vacuum, to the lowest site found in a cell. Any electrons go to or from the middle of that method's gap. A real contact sets another Fermi level, and each eV higher adds the charge × 1 eV, so a negative energy needn't mean that the metal dissolves. A charge is the whole cell's, and needn't be the guest's oxidation state. Its images are corrected by Kumagai and Oba's scheme. Charges from −1 to +3 were tried. A learned potential relaxed over 100 starts in a cell, in its voids and its bonds, and at each charge r²SCAN relaxed the lowest few and some others. In cell 1 r²SCAN also started from low sites found there for Ru, Al and Mo. In cell 2 r²SCAN also started from low sites found there for W, Mo and Rh. The guest replaces no atom, so a slow reaction with the film could end lower. A charge has values only if r²SCAN leaves no loose electron, hole or spin in the film in at least half of the cells, though the film's own bonds may take up or give a pair of electrons. A level under 0 or over the gap lies in a band. Two of the film's atoms count as bonded up to 0.33 Å over their covalent radii's sum, unless both are Si, Ge, B or P and they share two or more N, O or C neighbours. A bond is listed as broken or made only if their distance also changes by over 0.5 Å, and a metal's contacts with metals, Si or Ge aren't listed.", "stablest_charge_at_mid-gap": {"r²SCAN": "+3", "r²SCAN+rVV10": "+3", "PBEsol": "+3", "HSE06": "+3", "DD-PBE0": "+3"}, "its_mean_energy_of_solution_eV": {"from_its_crystal": {"r²SCAN": -1.02, "r²SCAN+rVV10": -1.15, "PBEsol": -0.19}, "from_the_free_atom": {"r²SCAN": -5.65, "r²SCAN+rVV10": -6.03, "PBEsol": -5.85, "HSE06": -5.23, "DD-PBE0": -5.18}}, "references'_moments_μB": {"the_free_atom": 4.0, "an_atom_of_its_crystal": {"r²SCAN": 2.6, "r²SCAN+rVV10": 2.6, "PBEsol": 2.1}}, "mean_charge_levels_over_the_valence_edge_eV": {"r²SCAN": {"+3/+2": 1.77, "+2/0": 1.8, "0/−1": 2.51}, "r²SCAN+rVV10": {"+3/+2": 1.76, "+2/0": 1.79, "0/−1": 2.49}, "PBEsol": {"+3/+2": 1.45, "+2/0": 1.64, "0/−1": 2.19}, "HSE06": {"+3/+2": 2.11, "+2/0": 2.34, "0/−1": 3.21}, "DD-PBE0": {"+3/+2": 2.34, "+2/0": 2.58, "0/−1": 3.42}}, "methods_agree_on": {"the_stablest_charge": true, "the_sign_from_its_crystal": true, "the_sign_from_the_free_atom": true}, "by_charge": {"−1": {"mean_from_its_crystal_eV": {"r²SCAN": 0.62, "r²SCAN+rVV10": 0.5, "PBEsol": 1.26}, "mean_from_the_free_atom_eV": {"r²SCAN": -4.01, "r²SCAN+rVV10": -4.38, "PBEsol": -4.4, "HSE06": -3.03, "DD-PBE0": -3.09}, "r²SCAN_lowest_sites": {"cell 1": {"from_its_crystal_eV": 0.47, "charge_correction_in_that_eV": -0.04, "film's_bonds_changed": {"broken": {"Te–O": 27}, "made": {"Te–O": 27}}, "neighbours_Å": "O 1.95, O 2.06, O 2.10, O 2.18, O 2.39, Te 2.61", "guest's_Bader_charge_e": 1.42, "cell's_moment_μB": 3.41, "guest's_Hirshfeld_moment_μB": 3.66, "highest_filled_level": {"over_the_film's_valence_edge_eV": 2.09, "share_on_the_guest": 0.84}, "atoms_within_3.6_Å_of_the_guest_xyz": "O 0.89 0.17 1.72; O 1.34 1.48 -0.50; O -1.44 1.52 0.14; O 1.67 -1.29 -0.53; O -1.81 -0.73 1.38; Te -1.29 -1.70 -1.50; Te 3.07 0.76 -0.32; Te -2.77 0.85 1.40; O -1.72 -0.16 -2.80; O -0.17 -3.30 -0.32; Te 0.05 -0.25 3.34; Te 1.40 2.70 1.77; Te 1.72 -3.13 -0.22"}, "cell 2": {"from_its_crystal_eV": 0.76, "charge_correction_in_that_eV": 0.04, "film's_bonds_changed": {"broken": {"Te–O": 6}, "made": {"Te–O": 2}}, "neighbours_Å": "O 1.89, O 1.92, O 2.00, O 2.32, Te 2.45", "guest's_Bader_charge_e": 1.36, "cell's_moment_μB": 3.0, "guest's_Hirshfeld_moment_μB": 3.43, "highest_filled_level": {"over_the_film's_valence_edge_eV": 1.64, "share_on_the_guest": 0.69}, "lowest_empty_level": {"over_the_film's_valence_edge_eV": 2.31, "share_on_the_guest": 0.08}, "atoms_within_3.6_Å_of_the_guest_xyz": "O -0.23 -1.53 -1.09; O 1.75 0.79 0.11; O -0.49 1.25 -1.49; O 0.74 -1.83 1.23; Te -2.05 0.41 1.28; O 1.08 0.78 2.82; Te -0.35 -3.14 -0.11; O -1.88 -2.42 0.89; Te 0.90 2.04 -2.46; Te 2.70 1.13 1.67; O -3.19 1.44 -0.17"}}}, "0": {"mean_from_its_crystal_eV": {"r²SCAN": -0.33, "r²SCAN+rVV10": -0.44, "PBEsol": 0.44}, "mean_from_the_free_atom_eV": {"r²SCAN": -4.96, "r²SCAN+rVV10": -5.33, "PBEsol": -5.22, "HSE06": -4.29, "DD-PBE0": -4.3}, "r²SCAN_lowest_sites": {"cell 1": {"from_its_crystal_eV": -0.44, "film's_bonds_changed": {"broken": {"Te–O": 24}, "made": {"Te–O": 25}}, "neighbours_Å": "O 1.93, O 1.94, O 1.98, O 2.07, O 2.37", "guest's_Bader_charge_e": 1.45, "cell's_moment_μB": 4.0, "guest's_Hirshfeld_moment_μB": 3.58, "highest_filled_level": {"over_the_film's_valence_edge_eV": 1.91, "share_on_the_guest": 0.69}, "atoms_within_3.6_Å_of_the_guest_xyz": "O -1.31 1.40 0.28; O 1.03 -0.46 1.58; O 0.66 -1.24 -1.39; O 1.52 1.36 -0.40; O -1.75 -0.99 1.26; Te -1.08 -1.99 -1.46; Te -2.64 0.62 1.44; Te 3.21 0.53 -0.11; Te 0.10 -0.81 3.18; O -1.46 -0.58 -2.90; O -0.34 -3.33 -0.09; Te 1.46 2.31 1.97; O -1.01 0.83 3.12"}, "cell 2": {"from_its_crystal_eV": -0.22, "film's_bonds_changed": {"broken": {"Te–O": 3}, "made": {"Te–O": 1}}, "neighbours_Å": "O 1.92, O 1.97, O 2.03, O 2.05", "guest's_Bader_charge_e": 1.41, "cell's_moment_μB": 4.0, "guest's_Hirshfeld_moment_μB": 3.58, "highest_filled_level": {"over_the_film's_valence_edge_eV": 1.37, "share_on_the_guest": 0.79}, "lowest_empty_level": {"over_the_film's_valence_edge_eV": 2.87, "share_on_the_guest": 0.68}, "atoms_within_3.6_Å_of_the_guest_xyz": "O 1.77 -0.72 0.19; O -1.18 -0.73 1.39; O -0.78 0.08 -1.88; O -1.13 1.71 0.05; Te -2.10 1.84 -1.59; Te 0.44 2.91 1.30; O -0.34 1.81 2.64; Te -1.91 0.38 2.70; O 1.36 -0.95 2.94; O 1.51 -0.94 -2.88; Te 2.81 -0.70 1.77; Te 1.92 -2.42 -1.74; Te -2.75 -2.22 -0.35; O 2.71 1.17 1.99"}}}, "+1": {"mean_from_its_crystal_eV": {"r²SCAN": -0.53, "r²SCAN+rVV10": -0.65, "PBEsol": 0.26}, "mean_from_the_free_atom_eV": {"r²SCAN": -5.16, "r²SCAN+rVV10": -5.54, "PBEsol": -5.4, "HSE06": -4.37, "DD-PBE0": -4.39}, "r²SCAN_lowest_sites": {"cell 1": {"from_its_crystal_eV": -0.59, "charge_correction_in_that_eV": 0.04, "film's_bonds_changed": {"broken": {"Te–O": 26}, "made": {"Te–O": 27}}, "neighbours_Å": "O 1.88, O 1.96, O 1.97, O 2.11, O 2.43, Te 2.68", "guest's_Bader_charge_e": 1.66, "cell's_moment_μB": 5.0, "guest's_Hirshfeld_moment_μB": 3.98, "highest_filled_level": {"over_the_film's_valence_edge_eV": 1.19, "share_on_the_guest": 0.15}, "lowest_empty_level": {"over_the_film's_valence_edge_eV": 2.24, "share_on_the_guest": 0.83}, "atoms_within_3.6_Å_of_the_guest_xyz": "O 0.83 -0.02 1.69; O 1.28 1.37 -0.57; O -1.44 1.35 0.07; O 1.52 -1.34 -0.57; O -1.86 -0.88 1.29; Te -1.40 -1.69 -1.54; Te 3.03 0.72 -0.29; Te -2.79 0.74 1.34; O -0.39 -3.23 -0.35; O -1.71 -0.14 -2.83; Te 0.01 -0.38 3.35; Te 1.51 -3.19 -0.20; O -1.12 1.22 3.18"}, "cell 2": {"from_its_crystal_eV": -0.47, "charge_correction_in_that_eV": 0.09, "film's_bonds_changed": {"broken": {"Te–O": 3}}, "neighbours_Å": "O 1.82, O 1.87, O 1.97, O 2.01, Te 2.94", "guest's_Bader_charge_e": 1.72, "cell's_moment_μB": 5.0, "guest's_Hirshfeld_moment_μB": 3.96, "highest_filled_level": {"over_the_film's_valence_edge_eV": 0.66, "share_on_the_guest": 0.09}, "lowest_empty_level": {"over_the_film's_valence_edge_eV": 2.04, "share_on_the_guest": 0.68}, "atoms_within_3.6_Å_of_the_guest_xyz": "O 1.05 1.14 -0.96; O 0.51 -1.73 0.50; O -1.22 1.15 1.03; O -1.68 -0.10 -1.10; O 1.41 -0.89 -2.27; Te 1.09 1.47 2.30; O -0.87 -1.05 2.83; Te -2.97 1.02 0.39; O 3.20 -0.07 0.14; Te 2.72 0.44 -1.67; O 1.13 2.87 0.98; Te 0.71 -2.35 2.28; O -2.87 -1.59 1.09; Te -2.21 -1.30 -2.51"}}}, "+2": {"mean_from_its_crystal_eV": {"r²SCAN": -0.82, "r²SCAN+rVV10": -0.93, "PBEsol": -0.1}, "mean_from_the_free_atom_eV": {"r²SCAN": -5.44, "r²SCAN+rVV10": -5.82, "PBEsol": -5.76, "HSE06": -5.07, "DD-PBE0": -5.05}, "r²SCAN_lowest_sites": {"cell 1": {"from_its_crystal_eV": -0.89, "charge_correction_in_that_eV": 0.1, "film's_bonds_changed": {"broken": {"Te–O": 25}, "made": {"Te–O": 26}}, "neighbours_Å": "O 1.93, O 1.94, O 1.98, O 2.04, O 2.38", "guest's_Bader_charge_e": 1.47, "cell's_moment_μB": 4.0, "guest's_Hirshfeld_moment_μB": 3.59, "highest_filled_level": {"over_the_film's_valence_edge_eV": 1.79, "share_on_the_guest": 0.67}, "atoms_within_3.6_Å_of_the_guest_xyz": "O -1.33 1.38 0.25; O 1.04 -0.44 1.58; O 0.63 -1.40 -1.25; O 1.47 1.33 -0.49; O -1.74 -0.99 1.29; Te -1.20 -1.91 -1.47; Te -2.64 0.63 1.44; Te 3.15 0.57 -0.14; O -1.35 -0.49 -2.87; Te 0.14 -0.76 3.22; O -0.96 0.89 3.12; O -0.60 -3.34 -0.05; Te 1.49 2.36 2.07"}, "cell 2": {"from_its_crystal_eV": -0.74, "charge_correction_in_that_eV": 0.23, "film's_bonds_changed": {"broken": {"Te–O": 2}, "made": {"Te–O": 3}}, "neighbours_Å": "O 1.95, O 2.02, O 2.06, O 2.09, O 2.12", "guest's_Bader_charge_e": 1.49, "cell's_moment_μB": 4.0, "guest's_Hirshfeld_moment_μB": 3.6, "highest_filled_level": {"over_the_film's_valence_edge_eV": 1.64, "share_on_the_guest": 0.81}, "atoms_within_3.6_Å_of_the_guest_xyz": "O 0.50 -1.62 0.96; O -1.77 0.23 -0.94; O 1.35 -0.14 -1.54; O -1.13 1.27 1.22; O 1.27 1.68 0.24; Te 1.12 1.68 2.14; O 0.06 -2.63 -1.87; Te 2.88 0.97 -1.10; Te -2.88 1.40 0.66; O -0.89 -0.68 3.25; Te -2.51 -0.96 -2.23; Te 0.53 -2.05 2.80; O -2.96 -1.11 1.54; O 3.47 0.24 0.55"}}}, "+3": {"mean_from_its_crystal_eV": {"r²SCAN": -1.02, "r²SCAN+rVV10": -1.15, "PBEsol": -0.19}, "mean_from_the_free_atom_eV": {"r²SCAN": -5.65, "r²SCAN+rVV10": -6.03, "PBEsol": -5.85, "HSE06": -5.23, "DD-PBE0": -5.18}, "r²SCAN_lowest_sites": {"cell 1": {"from_its_crystal_eV": -1.34, "charge_correction_in_that_eV": 0.35, "film's_bonds_changed": {"broken": {"Te–O": 26}, "made": {"Te–O": 25}}, "neighbours_Å": "O 1.88, O 1.88, O 1.92, O 1.94, O 2.17", "guest's_Bader_charge_e": 1.81, "cell's_moment_μB": 5.0, "guest's_Hirshfeld_moment_μB": 4.03, "highest_filled_level": {"over_the_film's_valence_edge_eV": -0.09, "share_on_the_guest": 0.29}, "lowest_empty_level": {"over_the_film's_valence_edge_eV": 2.07, "share_on_the_guest": 0.8}, "atoms_within_3.6_Å_of_the_guest_xyz": "O 0.99 -0.53 1.51; O 0.29 -1.28 -1.35; O -1.29 1.42 0.12; O 1.44 1.20 -0.51; O -1.72 -0.97 0.90; Te -2.67 0.61 1.22; Te -1.37 -2.10 -1.73; Te 3.19 0.51 -0.22; O -1.04 0.77 2.97; Te 0.07 -0.84 3.17; Te 1.44 2.27 1.96; O -1.56 -0.63 -3.08; O -0.65 -3.48 -0.33"}, "cell 2": {"from_its_crystal_eV": -0.71, "charge_correction_in_that_eV": 0.51, "film's_bonds_changed": {"broken": {"Te–O": 3}, "made": {"Te–O": 2}}, "neighbours_Å": "O 1.90, O 1.91, O 1.93, O 2.02, O 2.03", "guest's_Bader_charge_e": 1.87, "cell's_moment_μB": 5.0, "guest's_Hirshfeld_moment_μB": 4.08, "lowest_empty_level": {"over_the_film's_valence_edge_eV": 1.39, "share_on_the_guest": 0.81}, "atoms_within_3.6_Å_of_the_guest_xyz": "O 0.44 -1.54 1.02; O -1.64 0.02 -0.99; O 1.33 -0.17 -1.39; O 1.26 1.49 0.51; O -1.13 1.16 1.22; Te 1.17 1.64 2.42; Te 2.91 0.87 -0.98; Te -2.90 1.30 0.72; O 0.04 -2.78 -1.95; Te -2.53 -1.16 -2.19; O -0.97 -0.72 3.33; Te 0.45 -2.08 2.84; O 3.53 0.11 0.65"}}}}, "doubts": ["Some of these results are doubtful; see the notes after them."], "notes_on_the_results": {"doubts": ["At charge −1 in cell 1, in PBEsol, an electron lies in the film, away from the guest.", "At charge −1 in cell 1, in HSE06 and DD-PBE0, much of the spin lies in the film, away from the guest.", "At charge −1 in cell 1, the state in PBEsol has a moment of about 4 μB, but the structure was found with 3.", "At charge −1 in cell 1, the state in HSE06 and DD-PBE0 has a moment of about 5 μB, but the structure was found with 3.", "At charge −1 in cell 1, the charge may only just stay at the guest, as it didn't in the search's first look, which can have been at another site."]}, "run_times": ["the guest's starting places, by geometry alone, 2 runs: 6 s each on 4 vCPUs (AMD EPYC 9755).", "relaxations with a learned potential, and not DFT, 20 runs (103 atoms): 6 to 19 s each on one shared H100.", "relaxations at each charge, in r²SCAN at the searches' cutoff, in our DFT code, 2 runs (103 atoms): 347 to 383 s each on one H100.", "relaxations at each charge, in r²SCAN at the searches' cutoff, in our DFT code, 12 runs (103 atoms): 1,219 to 4,465 s each on 4 vCPUs (AMD EPYC 9755).", "relaxations of the film with the guest taken out, in r²SCAN at the searches' cutoff, in our DFT code, 7 runs (102 atoms): 337 to 1,410 s each on 4 vCPUs (AMD EPYC 9755).", "single points in r²SCAN, with the search for lower states, in our DFT code, 7 runs (102 atoms): 62 to 318 s each on 8 vCPUs (AMD EPYC 9755).", "single points in r²SCAN, then r²SCAN+rVV10, then PBEsol, with the search for lower states, in our DFT code, 12 runs (102 to 103 atoms): 82 to 799 s each on 8 vCPUs (AMD EPYC, AMD EPYC 9755).", "single points in HSE06, then DD-PBE0, with the search for lower states, in our DFT code, 2 runs (102 atoms): 13 to 18 s each on one H200.", "single points in HSE06, then DD-PBE0, with the search for lower states, in our DFT code, 5 runs (103 atoms): 1,198 to 3,329 s each on 16 vCPUs (AMD EPYC 9755).", "single points in HSE06, then DD-PBE0, with the search for lower states, in our DFT code, 5 runs (103 atoms): 29 to 43 s each on one H100.", "the free atom in r²SCAN, in our DFT code (1 atoms): 56 s on 8 vCPUs (AMD EPYC).", "the free atom in r²SCAN+rVV10, in our DFT code (1 atoms): 90 s on 8 vCPUs (AMD EPYC).", "the free atom in PBEsol, in our DFT code (1 atoms): 75 s on 8 vCPUs (AMD EPYC).", "the free atom in HSE06, in our DFT code (1 atoms): 60 s on 8 vCPUs (AMD EPYC).", "the free atom in DD-PBE0, in our DFT code (1 atoms): 130 s on 8 vCPUs (AMD EPYC 9755).", "the guest's own crystal, relaxed in r²SCAN, in our DFT code (1 atoms): 8 s on 8 vCPUs (AMD EPYC).", "the guest's own crystal, relaxed in r²SCAN+rVV10, in our DFT code (1 atoms): 10 s on 8 vCPUs (AMD EPYC).", "the guest's own crystal, relaxed in PBEsol, in our DFT code (1 atoms): 7 s on 8 vCPUs (AMD EPYC)."]}